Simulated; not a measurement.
{"formula": "SrCaAg2", "space_group": "P4/mmm", "property": "electric field gradients and quadrupole couplings", "method": {"name": "r²SCAN", "program": "dft", "known_error": "In our tests on 74 crystals, 83 quadrupole couplings of various elements lay typically 10% from the measured ones, and within 25% four times in five, though small ones can be far off."}, "notes": ["The gradients are for atoms at rest. Vzz is the tensor's principal value of largest size. A coupling is the size of eQVzz/h, for the isotope's tabulated quadrupole moment Q (Stone, IAEA, INDC(NDS)-0833, 2021)."], "caution": "Some of these results are doubtful; see the notes after them.", "values": {"sites": {"Sr": {"Vzz_1e21_V_per_m2": -1.89, "asymmetry": 0.0, "isotope": "87Sr", "quadrupole_coupling_size_MHz": 13.9, "highest_NQR_line_MHz": 2.32}, "Ca": {"Vzz_1e21_V_per_m2": 1.4, "asymmetry": 0.0, "Vzz_axis": "along c", "isotope": "43Ca", "quadrupole_coupling_size_MHz": 1.38, "highest_NQR_line_MHz": 0.295}, "Ag": {"Vzz_1e21_V_per_m2": -0.83, "asymmetry": 0.0}}}, "structure": {"cell": {"a": 3.815, "c": 7.501}, "sites": [["Sr", "1a", 0, 0, 0], ["Ca", "1b", 0, 0, 0.5], ["Ag", "2h", 0.5, 0.5, 0.2802]], "relaxed_in": "r²SCAN", "starting_structure": "a calculated one from the Alexandria database"}, "ground_state": {"method": "r²SCAN", "program": "dft", "energy_above_hull_meV_per_atom": 45, "magnetic_order": "none"}, "notes_on_the_results": {"notes": ["At Sr and Ag, a coarser mesh of k-points may change the gradient by up to a quarter, or by 0.04 × 10²¹ V/m² where it is small.", "The remaining notes are on the crystal's structure and ground state.", "Another structure of this formula, one from Alexandria in space group Amm2, lies 33 meV per atom below the crystal."]}, "run_times": {"this_property": ["r²SCAN single point with electric field gradients (4 atoms, 9,000 k-points): 33 s on 16 vCPUs (Intel Xeon).", "r²SCAN single point with electric field gradients (4 atoms, 3,584 k-points): 19 s on 4 vCPUs (AMD EPYC).", "Together these used 10 vCPU-minutes."]}}